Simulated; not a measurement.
{"formula": "V2C", "space_group": "P-3m1", "property": "lattice thermal conductivity", "of": {"temperature_K": 600}, "method": {"name": "the phonons' Boltzmann equation with three-phonon, four-phonon and isotope scattering but none by electrons, and wave-like tunnelling between branches, on forces from r²SCAN", "program": "The DFT code, phono3py 4.13 and FourPhonon 1.3, with our own scripts for the force constants", "known_error": "In our test on six metals, against the lattice's part in published calculations that have the electrons' scattering, three came within 15% and three were about 2 to 4 times too high, and four carbides and nitrides that we checked for their high values were 4 to 9 times too high."}, "notes": ["The conductivity is a mean over directions, for the perfect lattice as it is at 0 K, whether or not that survives to this temperature.", "The force constants were fitted to the forces in 96 randomly displaced supercells, without the long-range forces of Born charges, which need a gap.", "In r²SCAN the crystal has no gap, or one of under 0.1 eV. Heat that electrons carry, which is most of a good metal's, is left out, and so is their scattering of phonons. In our test, InAs, InSb and black phosphorus, whose calculated gaps are under 0.1 eV, came within 13% of their measured conductivities. Cu, TiC and θ-TaN came within 15% of the lattice's part in published calculations that have that scattering, but W was 4 times as high. Al was about 2 to 3.5 times as high as published even without it.", "The strongest bonds set the cubic forces' share, which says little of a loosely held atom.", "The carriers' medians are weighted by the heat that each mode carries, and that of the free path needn't be the product of the other two. These medians follow whichever modes still carry the heat, so more scattering can raise them.", "The carriers' speed along a direction is only its part that way, and the figures that name no direction are of the mean.", "Branches are counted from the lowest at each wavevector.", "The phonons' mesh has 5,733 wavevectors, and a listed mode's share of the heat is that of all its equivalent wavevectors together. The modes nearest Γ also stand for the longer waves that the mesh misses, so their shares, and those of the lowest frequencies, depend on the mesh.", "The grains' walls are taken to scatter every phonon.", "The heat capacity and the diffusivity too are the vibrations' alone.", "The supercells' electrons are smeared by 0.2 eV, which weakens any anomaly that comes from the Fermi surface.", "Wavevectors q are in the reciprocal axes of the conventional cell.", "The remaining notes are on the crystal's structure and ground state.", "A real form can lie above another if it is made at high pressure or temperature. DFT can also misrank two forms, as r²SCAN puts rutile above anatase, and hcp Co above bcc."], "caution": "Some of these results are doubtful; see the notes after them.", "structure": {"cell": {"a": 2.877, "c": 4.502}, "sites": [["V", "2d", "1/3", "2/3", 0.2543], ["C", "1a", 0, 0, 0]], "relaxed_in": "r²SCAN", "starting_structure": "a calculated one from the Materials Project"}, "values": {"conductivity_W_per_m_K": 62, "conductivity_by_axis_W_per_m_K": {"a": 80, "b": 80, "c": 27}, "isotopically_pure_conductivity_W_per_m_K": 62, "conductivity_in_100_nm_grains_W_per_m_K": 39, "lattice_thermal_diffusivity_mm2_per_s": 18, "isochoric_heat_capacity_MJ_per_m3_K": 3.51, "heat_carriers": {"median_free_path_nm": 58, "median_speed_km_per_s": 4.0, "median_lifetime_ps": 12, "percent_of_heat_capacity_that_carries_half_the_heat": 7.0}, "heat_carriers_along_the_best_direction": {"median_speed_km_per_s": 3.1, "median_lifetime_ps": 12, "percent_of_heat_capacity_that_carries_half_the_heat": 4.4}, "heat_carriers_along_the_worst_direction": {"median_speed_km_per_s": 3.3, "median_lifetime_ps": 14, "percent_of_heat_capacity_that_carries_half_the_heat": 0.95}, "frequency_below_which_heat_is_carried_cm-1": {"50%": 196, "90%": 263}, "percent_of_heat_by_frequency_cm-1": {"0 to 50": 2, "50 to 100": 10, "100 to 150": 14, "150 to 200": 26, "200 to 250": 33, "250 to 300": 13, "over 300": 2}, "percent_of_heat_by_branch": {"1": 32, "2": 32, "3": 24, "4": 8, "5": 3, "6": 1, "7 to 9": 0}, "modes_that_carry_the_most_heat": [{"branch": 3, "at": "q = (0, 0, 1/13)", "equivalent_wavevectors": 2, "frequency_cm-1": 50, "speed_km_per_s": 8.8, "lifetime_ps": 110, "percent_of_heat": 1.4}, {"branch": 3, "at": "q = (1/21, 0, 0)", "equivalent_wavevectors": 6, "frequency_cm-1": 56, "speed_km_per_s": 8.8, "lifetime_ps": 31, "percent_of_heat": 1.2}, {"branch": 2, "at": "q = (0, 1/21, 1/13)", "equivalent_wavevectors": 6, "frequency_cm-1": 46, "speed_km_per_s": 5.8, "lifetime_ps": 48, "percent_of_heat": 0.7}, {"branch": 3, "at": "q = (0, 1/21, 1/13)", "equivalent_wavevectors": 6, "frequency_cm-1": 70, "speed_km_per_s": 8.1, "lifetime_ps": 24, "percent_of_heat": 0.7}, {"branch": 3, "at": "q = (2/21, 1/21, 0)", "equivalent_wavevectors": 12, "frequency_cm-1": 144, "speed_km_per_s": 7.8, "lifetime_ps": 14, "percent_of_heat": 0.6}, {"branch": 2, "at": "q = (1/21, 0, 1/13)", "equivalent_wavevectors": 6, "frequency_cm-1": 47, "speed_km_per_s": 5.8, "lifetime_ps": 38, "percent_of_heat": 0.5}, {"branch": 3, "at": "q = (2/21, 1/21, 1/13)", "equivalent_wavevectors": 12, "frequency_cm-1": 144, "speed_km_per_s": 7.8, "lifetime_ps": 13, "percent_of_heat": 0.5}, {"branch": 3, "at": "q = (1/21, 0, 1/13)", "equivalent_wavevectors": 6, "frequency_cm-1": 61, "speed_km_per_s": 7.2, "lifetime_ps": 22, "percent_of_heat": 0.5}], "heat_capacity_weighted_anharmonic_linewidth_percent_of_frequency": 0.69, "cubic_forces_at_classical_thermal_displacements_percent_of_harmonic": 17, "four_phonon_percent_of_heat_carrying_phonons_scattering": 11, "tunnelling_percent_of_conductivity": 0}, "ground_state": {"method": "r²SCAN", "program": "dft", "energy_above_hull_meV_per_atom": 12, "magnetic_order": "none"}, "notes_on_the_results": {"notes": ["Its phonons live so long that scattering by electrons, which is left out, may well dominate. So the conductivity may be several times too high, and fall too fast with temperature.", "The conductivity would be 21% higher without four-phonon scattering, and 23% lower in the relaxation-time approximation.", "Our own correction for the longest sound waves, which phono3py's mesh samples poorly, gives 3% of the conductivity.", "A separate calculation of its harmonic spectrum, by frozen waves, found no imaginary mode at its own wavevectors.", "The remaining notes are on the crystal's structure and ground state.", "The crystal lies 12 meV per atom above another structure of this formula, one built by analogy with a form of Nb₂C, in space group Pnma."]}, "run_times": {"this_property": ["Drawing of randomly displaced supercells: 1 s on 4 vCPUs (Intel Xeon).", "r²SCAN single point, 98 runs: from 8 s (21 atoms, 75 k-points) to 75 s (30 atoms, 4×4×4 k-mesh) on 16 vCPUs, summing to 33 min.", "r²SCAN single point, 2 runs (18 atoms, 75 k-points): 32 to 33 s each on 4 vCPUs (Intel Xeon).", "phono3py and FourPhonon, phonon Boltzmann transport with three-phonon scattering and randomly sampled four-phonon processes, after a fit of force constants to given forces (3 atoms, 5,733 three-phonon q-points): 5.5 min on 16 vCPUs (Intel Xeon).", "Together these used 10 vCPU-hours."]}}